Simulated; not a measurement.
{"formula": "SrCa2Te3", "space_group": "Immm", "property": "point defect", "of": {"defect": "F on Te's site", "site": ["Te", "4j", 0.5, 0, 0.1738]}, "method": {"name": "r²SCAN+rVV10 supercell at one k-point, searched from several starting structures in PBEsol, corrected for its size, and set against HSE06's band edges", "program": "VASP 6.6.1, with our DFT code for the band edges and the permittivity, and pydefect 0.10.1 for the correction"}, "notes": ["Charges from +1 to −1 were calculated, in a supercell of 48 atoms whose images lie 11.2 Å apart. There, at one mean-value k-point, away from Γ, VASP relaxed twelve defect structures with PBEsol, and then, with r²SCAN+rVV10, the best at each charge that the defect held. A relaxation stops, often at its first step in the second functional, once it is predicted to gain under 4 meV more in the first or 8 meV in the second, and that gain is counted. One that runs out of steps may have up to 50 meV left. The size correction (after Kumagai and Oba) uses a static permittivity of 11.0 to 11.6 by axis. Of two sites it is on the one that is lowest at a charge of +1, by 0.46 eV in PBEsol. Its other charges were started only there, and on another site its levels may differ.", "Only the nearest neighbours are listed, so longer bonds may be left out.", "The remaining notes are on the crystal's structure and ground state.", "The gap in r²SCAN+rVV10 is typically 20 to 30% too narrow, by our tests.", "With spin–orbit coupling a gap in r²SCAN+rVV10 is usually too narrow, so it needn't be nearer the real one than the gap without."], "caution": "Some of these results are doubtful; see the notes after them.", "structure": {"cell": {"a": 4.561, "b": 6.472, "c": 13.688}, "sites": [["Sr", "2a", 0, 0, 0], ["Ca", "4i", 0, 0, 0.3345], ["Te", "2d", 0.5, 0, 0.5], ["Te", "4j", 0.5, 0, 0.1738]], "relaxed_in": "r²SCAN+rVV10", "starting_structure": "a calculated one from the Alexandria database"}, "values": {"host_band_gap_eV": 2.33, "stable_charges": [1, 0], "further_charges_may_be_stable": true, "transition_levels": [{"charges": "+1/0", "above_valence_band_eV": 2.29, "below_conduction_band_eV": 0.04, "kind": "shallow donor"}], "formation_energy_with_fermi_level_at_valence_band_top_eV": {"+1": -0.72, "0": 1.57}, "formation_energy_with_fermi_level_in_mid_gap_eV": 0.45, "growth_for_these_energies": {"favours_the_defect": "most", "chemical_potentials_from_elements_at_0_K_eV": {"F": -6.43, "Te": -3.85}, "in_equilibrium_with": ["the phases into which the crystal would decompose, in its place", "elemental Ca", "solid CaTe from the Materials Project", "solid CaF₂ from the Materials Project"]}}, "ground_state": {"method": "r²SCAN+rVV10", "program": "our DFT code", "energy_above_hull_meV_per_atom": 11, "magnetic_order": "none"}, "notes_on_the_results": {"notes": ["Aligned by the mean electrostatic potential, HSE06's valence-band top lies 0.24 eV below r²SCAN+rVV10's, and its conduction-band bottom 0.16 eV above r²SCAN+rVV10's, whose gap is 1.92 eV with the supercell's settings. These values leave out spin–orbit coupling, which narrows the ground state's gap by 0.27 eV. Unless it is said below, a deep level stays put while those edges move, so its depth changes by that edge's shift.", "The level (+1/0) is shallow: no deeper state of its electron was found by a search that began in PBEsol, and a hydrogen-like model with a calculated band mass of 0.36 free-electron masses binds it by roughly 0.039 eV.", "At a charge of +1, it has 1 Ca at 2.31 Å and 2 Sr at 2.54 Å, where Te had 4 Ca at 3.17 to 3.24 Å and 2 Sr at 3.30 Å (of which 3 Ca are now 4.24 to 4.45 Å away), and lies 1.2 Å off the site.", "These energies put the crystal 11 meV per atom above its competing phases of other formulas, which is within the functional's error, so it is taken as level with them, which narrows the chemical potentials' range or fixes them.", "At a charge of −1 the extra electrons spread widely from each of the search's usual starting structures that settled in PBEsol, whose conduction band lies too low. So four distorted starting structures were relaxed again at a k-point where that band lies 0.68 eV higher. None gave a settled structure with those electrons localised in the gap. A DX centre isn't ruled out.", "F₂ is taken as no richer than at 1000 K and 1 bar, and all else is at 0 K. With the Fermi level less than 0.72 eV above the valence-band top its energy is below zero, so it would form until it had pushed the Fermi level back."], "on_the_method": {"known_error": "Twenty donors' levels were 0.15 eV from measured ones on average, but the seven deeper than 0.1 eV were 0.4 off and the worst 1.4; formation energies were 0.5 eV off for Schottky and Frenkel pairs, nearly all in halides, and a like calculation of neutral oxygen vacancies was 0.8 eV off."}}, "run_times": {"this_property": ["Our DFT code, r²SCAN single point, 2 runs (6 atoms): 6 s (48 k-points) and 11 s (192 k-points) on 4 vCPUs (AMD EPYC).", "Our DFT code, r²SCAN single point with band energies, 3 runs (6 atoms, 48 k-points): from 11 s (bands at 18 k-points) to 15 s (bands at 38 k-points) on 4 vCPUs (AMD EPYC), summing to 39 s.", "Our DFT code, HSE06 single point with band energies (6 atoms, 48 k-points, bands at 2 k-points): 47 s on 16 vCPUs (Intel Xeon).", "Our DFT code, r²SCAN single point with band energies (6 atoms, 135 k-points, bands at 4 k-points): 7 s on 4 vCPUs (Intel Xeon).", "Our DFT code, r²SCAN DFPT Γ-point phonons, permittivity and Born charges with their ground state (6 atoms, 72 k-points, further k-points of its own for the field's response): 32 s on 16 vCPUs (Intel Xeon).", "pydefect, finite-size charge corrections, 10 runs: 1 to 3 s each on 4 vCPUs (AMD EPYC), summing to 16 s.", "Its runs, timed or not, include those on the perfect crystal, and any on an element, but not those behind its hull of competing phases."]}}